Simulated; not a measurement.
{"formula": "ScN", "space_group": "Fm-3m", "property": "point defect", "of": {"defect": "Ho on Sc's site"}, "method": {"name": "r²SCAN supercell at one k-point, searched from several starting structures in PBEsol, relaxed in VASP, given its energies by single points in our DFT code, corrected for its size, and set against HSE06's band edges, with VASP's changes of energy in a larger supercell of 128 atoms, with the 4f electrons of Ho held in the core, as many as Ho³⁺ has", "program": "VASP 6.6.1 for the supercells' structures, with our DFT code for their energies, our DFT code for the band edges and the permittivity, and pydefect 0.10.1 for the correction", "known_error": "This sort of defect wasn't checked systematically, but donors' levels deeper than 0.1 eV were 0.4 eV from measured ones on average, and anion vacancies' 0.6 eV; any level at which the 4f shell of Ho gains or loses an electron is missing, and so is any charge that needs one; formation energies were 0.5 eV off for Schottky and Frenkel pairs, nearly all in halides, and a like calculation of neutral oxygen vacancies was 0.8 eV off; those tests had no larger supercell. All those tests but the oxygen vacancies' had VASP's energies for the supercells, and not our DFT code's. The cells weren't relaxed again in our DFT code, which would usually change the energies only slightly."}, "notes": ["Charges from +2 to −2 were calculated, in a supercell of 54 atoms whose images lie 9.5 Å apart. There, at one mean-value k-point, away from Γ, VASP relaxed twelve defect structures with PBEsol, and then, with r²SCAN, the best at each charge that the defect held. A relaxation stops, often at its first step in the second functional, once it is predicted to gain under 4 meV more in the first or 8 meV in the second, and that gain is counted. One that runs out of steps may have up to 50 meV left. The size correction (after Kumagai and Oba) uses a static permittivity of 50.", "The 4f electrons of Ho are held in the core, so any band edge, level or trapping that they would bring is left out.", "N₂ is taken as no richer than at 1000 K and 1 bar, and all else is at 0 K.", "An electron that might trap itself beside it wasn't sought. Only the nearest neighbours are listed, so longer bonds may be left out."], "caution": "The crystal's structure or ground state is in some doubt; see the notes after the results.", "structure": {"cell": {"a": 4.498}, "sites": [["Sc", "4a", 0, 0, 0], ["N", "4b", 0.5, 0.5, 0.5]], "relaxed_in": "r²SCAN", "starting_structure": "a measured one from the Crystallography Open Database"}, "values": {"host_band_gap_eV": 0.92, "stable_charges": [0], "transition_levels": [], "formation_energy_with_fermi_level_at_valence_band_top_eV": {"0": 0.49}, "formation_energy_with_fermi_level_in_mid_gap_eV": 0.49, "growth_for_these_energies": {"favours_the_defect": "most", "chemical_potentials_from_elements_at_0_K_eV": {"Ho": -3.06, "Sc": -3.33}, "in_equilibrium_with": ["solid HoN from the Materials Project"]}}, "ground_state": {"method": "r²SCAN", "program": "our DFT code", "energy_above_hull_meV_per_atom": 0, "magnetic_order": "none"}, "notes_on_the_results": {"notes": ["Aligned by the mean electrostatic potential, HSE06's valence-band top lies 0.38 eV below r²SCAN's, and its conduction-band bottom 0.22 eV above r²SCAN's, whose gap is 0.32 eV with the supercell's settings. Unless it is said below, a deep level stays put while those edges move, so its depth changes by that edge's shift.", "The formation energies and levels are from single points in our DFT code with r²SCAN, at the same k-point, on the structures that VASP relaxed: the perfect cell's and the defect's at a charge of 0. The elements' energies are our DFT code's too, as the chemical potentials are. The structures, the spins, the orbitals that decide which states count and the changes in the larger supercell are VASP's. So are r²SCAN's own gap and band edges above. Our DFT code holds the 4f electrons of Ho in the core too, with an f projector that was set by agreement with VASP.", "With r²SCAN, VASP also relaxed the states that are stable or nearly so in a larger supercell, of 128 atoms whose images lie 12.7 Å apart, and corrected them likewise. That changed their energies by −0.01 eV at 0. The results include those changes, while the structures and any other state's energy are the first cell's. Counting from the valence-band top, the first cell alone gave no level in the gap.", "The defect is neutral at every Fermi level, with no level in the gap.", "At a charge of 0, it has 6 N at 2.31 Å, where Sc had 6 N at 2.25 Å.", "The remaining notes are on the crystal's structure and ground state.", "In r²SCAN, a gap as narrow as this crystal's is often half the real one, or less."]}, "run_times": {"this_property": ["Our DFT code, r²SCAN single point, 2 runs: 4 s (2 atoms, 7×7×7 k-mesh) and 5 s (54 atoms, 1 k-point) on 4 vCPUs.", "Our DFT code, r²SCAN single point (54 atoms, 1 k-point): 7 s on 16 vCPUs (Intel Xeon).", "Our DFT code, HSE06 single point with band energies (2 atoms, 9×9×9 k-mesh, bands at 1 k-point): 7 s on 16 vCPUs (AMD EPYC).", "Our DFT code, r²SCAN single point with band energies (2 atoms, 9×9×9 k-mesh, bands at 4 k-points): 3 s on 4 vCPUs (AMD EPYC).", "Our DFT code, r²SCAN DFPT Γ-point phonons, permittivity and Born charges with their ground state (2 atoms, 10×10×10 k-mesh, 14×14×14 k-mesh for the density and further k-points of its own for the field's response): 13 s on 4 vCPUs (AMD EPYC).", "pydefect, finite-size charge corrections, 11 runs: 2 to 3 s each on 4 vCPUs (AMD EPYC), summing to 25 s.", "Its runs, timed or not, include those on the perfect crystal, and any on an element, but not those behind its hull of competing phases."]}}